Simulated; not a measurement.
{"formula": "Fe2CoPtN", "space_group": "P4/mmm", "property": "electric field gradients and quadrupole couplings", "method": {"name": "r²SCAN", "program": "dft", "known_error": "In our tests on 74 crystals, none a known magnet or with a U, 83 quadrupole couplings lay typically 10% from the measured ones, but small ones can be far off, and in four salts with nearly degenerate d orbitals Fe's Mössbauer splittings were mostly 1.6 to 3 times too large."}, "notes": ["The gradients are for atoms at rest. Vzz is the tensor's principal value of largest size. A coupling is the size of eQVzz/h, for the isotope's tabulated quadrupole moment Q (Stone, IAEA, INDC(NDS)-0833, 2021).", "Spin–orbit coupling is left out, which can move the gradients at and beside Pt. In our tests it moved some heavy elements' by next to nothing, and Bi's in Bi₂Se₃ by over half.", "The gradients are those of the magnetic state, whose order, uneven filling of the orbitals or slight distortion can give a site a gradient or an asymmetry that the structure's symmetry forbids. Where it makes a site's atoms differ, the largest is given. An NQR line leaves out the hyperfine field of that order, which would split it.", "The remaining notes are on the crystal's structure and ground state.", "r²SCAN can give a metal moments that are too large, or that the real one lacks, and can choose the wrong order."], "caution": "Some of these results are doubtful; see the notes after them.", "structure": {"cell": {"a": 3.873, "c": 3.755}, "sites": [["Fe", "2e", 0, 0.5, 0.5], ["Co", "1a", 0, 0, 0], ["Pt", "1c", 0.5, 0.5, 0], ["N", "1b", 0, 0, 0.5]], "relaxed_in": "r²SCAN", "starting_structure": "a calculated one from the Alexandria database"}, "values": {"sites": {"Fe": {"Vzz_1e21_V_per_m2": -3.68, "asymmetry": 0.55}, "Co": {"Vzz_1e21_V_per_m2": -2.85, "asymmetry": 0.0, "Vzz_axis": "along c (towards a neighbouring N)", "isotope": "59Co", "quadrupole_coupling_size_MHz": 28.9, "highest_NQR_line_MHz": 6.2}, "Pt": {"Vzz_1e21_V_per_m2": null}, "N": {"Vzz_1e21_V_per_m2": -0.66, "asymmetry": 0.0, "isotope": "14N", "quadrupole_coupling_size_MHz": 0.326, "highest_NQR_line_MHz": 0.244}}}, "ground_state": {"method": "r²SCAN", "program": "dft", "energy_above_hull_meV_per_atom": 22, "magnetic_order": "ferromagnetic"}, "notes_on_the_results": {"notes": ["In 10²¹ V/m², Vzz comes out as −0.4 (asymmetry 0.00) at Pt. That isn't given as a value, since it's what is left of large parts that cancel, on which our codes have disagreed.", "By Löwdin's projections, Co's d orbitals hold 7.73 electrons, and dxy + dx²−y² − (dxz + dyz)/2 − dz² is +0.25, with z along the axis of Vzz. These counts move charge from anions to cations, so they compare only between sites with like neighbours, and to about 0.03 electron. A positive imbalance makes Vzz more positive, but uneven p orbitals, which aren't counted, often outweigh it.", "At Fe and N, a coarser mesh of k-points may change the gradient by up to a quarter, or by 0.04 × 10²¹ V/m² where it is small."]}, "run_times": {"this_property": ["r²SCAN single point with electric field gradients (5 atoms, 6,750 k-points, spin-polarised): 43 s on 16 vCPUs (AMD EPYC).", "r²SCAN single point with electric field gradients (5 atoms, 3,168 k-points, spin-polarised): 77 s on 4 vCPUs (AMD EPYC).", "r²SCAN single point (5 atoms, 1,458 k-points, spin-polarised): 47 s on 4 vCPUs (AMD EPYC).", "Together these used 20 vCPU-minutes."]}}